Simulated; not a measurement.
{"formula": "ReB2", "space_group": "P6_3/mmc", "property": "Bader charges", "method": {"name": "r²SCAN, with Bader's analysis of the density", "program": "our DFT code", "known_error": "In our tests on over 100 crystals, our DFT code's and VASP's mean charges of an element differed by 0.01 e in the median, and by about 0.3 e at most, in perchlorates, where our DFT code's match a calculation with all the electrons."}, "notes": ["A Bader charge is not an oxidation state: in a salt it's usually smaller, and in an alloy it also counts how the atoms share the space.", "Our own script averages the atoms' charges, and gives any maximum of the density on a bond between two like atoms of a non-metal or metalloid to those atoms.", "Electrons between the atoms, as in an electride, count as an atom's unless the density has a maximum there.", "The values leave out spin–orbit coupling."], "structure": {"cell": {"a": 2.903, "c": 7.461}, "sites": [["Re", "2c", "1/3", "2/3", 0.25], ["B", "4f", "1/3", "2/3", 0.5481]], "relaxed_in": "r²SCAN", "starting_structure": "a measured one from the Crystallography Open Database"}, "values": {"mean_charges_e": {"Re": 0.55, "B": -0.27}, "mean_basin_volumes_Å3": {"Re": 13.2, "B": 7.0}}, "ground_state": {"method": "r²SCAN", "program": "our DFT code", "energy_above_hull_meV_per_atom": 0, "magnetic_order": "none"}, "run_times": {"this_property": ["Our DFT code, r²SCAN single point with Bader charges (6 atoms, 2,023 k-points): 7 s on 4 vCPUs (AMD EPYC)."]}}